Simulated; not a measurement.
{"formula": "ZnN6O14", "space_group": "Fdd2", "property": "effective masses", "method": {"name": "r²SCAN+rVV10 without spin–orbit coupling or phonons, as the bare bands' conductivity masses, averaged over each edge's carriers at 300 K", "program": "The DFT code and BoltzTraP2 26.3.1"}, "notes": ["A carrier's mass is the harmonic mean over directions.", "The distance to the next band is the least at one k-point, among the states within 0.1 eV of the edge.", "A density-of-states mass gives the effective density of states at 300 K, and can lie under the conductivity mass where a band isn't parabolic.", "Values are capped at 50 mₑ. A heavier mass is only rough, and the interpolation's noise can make it far too light.", "Coordinates of k are in the reciprocal axes of the conventional cell.", "The remaining notes are on the crystal's structure and ground state.", "The gap of an oxide of Zn, Cd, In or tetravalent Sn in r²SCAN+rVV10 is often half the real one."], "caution": "Some of these results are doubtful; see the notes after them.", "values": {"electron_mass_mₑ": 49, "electron_masses_by_direction_mₑ": {"along a": 25, "along c": "over 50", "along b": "over 50"}, "electron_density_of_states_mass_mₑ": 27, "effective_density_of_conduction_states_at_300_K_per_cm3": 3.5e+21, "conduction_bottom_at": "near k = (0, 0, 0.6)", "distance_to_the_next_conduction_band_eV": 0.0, "hole_mass_mₑ": "over 50", "hole_masses_by_direction_mₑ": {"along a": 40, "along b": "over 50", "along c": "over 50"}, "hole_density_of_states_mass_mₑ": 30, "effective_density_of_valence_states_at_300_K_per_cm3": 4.1e+21, "valence_top_at": "near k = (0.78, 0, 0.02)", "distance_to_the_next_valence_band_eV": 0.0}, "structure": {"cell": {"a": 14.926, "b": 23.758, "c": 5.74}, "sites": [["Zn", "8a", 0, 0, -0.0018], ["N", "16b", 0.0087, 0.1747, 0.6437], ["N", "16b", 0.0991, 0.4347, 0.1624], ["N", "16b", 0.1036, 0.0594, 0.2478], ["O", "16b", 0.0203, 0.0645, 0.2765], ["O", "16b", 0.0254, 0.1797, 0.4605], ["O", "16b", 0.03, 0.4345, 0.2894], ["O", "16b", 0.0912, 0.3376, 0.5996], ["O", "16b", 0.1113, 0.2291, 0.8647], ["O", "16b", 0.1243, 0.1384, 0.8348], ["O", "16b", 0.1225, 0.2717, 0.3465]], "relaxed_in": "r²SCAN+rVV10", "starting_structure": "a calculated one from the Open Quantum Materials Database"}, "ground_state": {"method": "r²SCAN+rVV10", "program": "dft", "energy_above_hull_meV_per_atom": 50, "magnetic_order": "none"}, "notes_on_the_results": {"notes": ["Electrons, whose edge lies at a point near k = (0, 0, 0.6): 24.7 mₑ along a, 70 along c and 170 along b, with a harmonic mean of 49.5. Their density-of-states mass, with all bands and valleys, is 26.8 mₑ. At the edge's own wavevector, the next band lies 0.04 eV higher. Among the states within 0.1 eV of the edge, that vertical distance falls to zero.", "The valence band comes within 0.02 eV of its top at a point near k = (0, 0, 0.6) too.", "Holes, whose edge lies at a point near k = (0.78, 0, 0.02): 39.7 mₑ along a, 110 along b and 220 along c, with a harmonic mean of 78. Their band comes within 0.02 eV of that edge at a point near k = (0, 0, 0.6), where the gap counts as direct. Their density-of-states mass, with all bands and valleys, is 29.9 mₑ. At the edge's own wavevector, the next band lies 0.01 eV lower. Among the states within 0.1 eV of the edge, that vertical distance falls to zero.", "The gap of these bands, 1.72 eV, is well under HSE06's with spin–orbit coupling, 3.10, so their edges may be other states than the real ones, or have other shapes.", "The interpolation failed our checks on a uniform k-mesh of 160 points, so these masses are from one of 320, with any finer points near the band edges.", "A check of the slopes at some points suggests that the interpolation makes the electrons about 12% too heavy."], "on_the_method": {"known_error": "We have no test on crystals of molecules or on bands as narrow as its electrons' and holes', whose masses depend strongly on the functional, and whose real carriers often hop as small polarons."}}, "run_times": {"this_property": ["r²SCAN+rVV10 single point with band energies, 11 runs (42 atoms, 20 k-points): from 9 s (bands at 2 k-points) to 3.2 min (bands at 320 k-points) on 16 vCPUs (Intel Xeon), summing to 15 min.", "BoltzTraP2, band interpolation and Boltzmann transport, 2 runs (42 atoms, 12 bands): 5 s (37 irreducible k-points) and 10 s (408 irreducible k-points) on 4 vCPUs (Intel Xeon).", "Together these used 4.0 vCPU-hours."]}}